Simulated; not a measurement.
{"formula": "AuGeTe3", "space_group": "C2/m", "property": "plasma frequency and Fermi velocity", "method": {"name": "r²SCAN+rVV10", "program": "The DFT code and BoltzTraP2 26.3.1", "known_error": "In our tests on 28 metals, its plasma frequencies missed the measured ones by 13% in the median and were mostly too high, most of all in the magnets Fe and FeSn, at 1.7 and 2.6 times the measured."}, "notes": ["BoltzTraP2 interpolated the bands from 208 irreducible k-points. The sums over the Fermi surface are at 300 K, without spin–orbit coupling. The plasma frequency is Drude's, unscreened. All electrons are taken to have one mean free path λ, which isn't calculated. Correlations that make electrons heavier are left out."], "structure": {"cell": {"a": 14.225, "b": 4.039, "c": 10.725, "beta": 95.62}, "sites": [["Au", "4i", 0.1348, 0, 0.3848], ["Ge", "4i", 0.4333, 0, 0.2191], ["Te", "4i", 0.1349, 0, 0.9195], ["Te", "4i", 0.3624, 0, 0.4433], ["Te", "4i", 0.3813, 0, 0.7826]], "relaxed_in": "r²SCAN+rVV10", "starting_structure": "a calculated one from the Alexandria database"}, "values": {"plasma_frequency_eV": 2.5, "rms_fermi_velocity_1e5_m_per_s": 5.07, "resistivity_times_mean_free_path_1e-16_ohm_m2": 42.1, "lowest_plasma_frequency_eV": 1.12, "highest_plasma_frequency_eV": 3.17, "resistivity_times_mean_free_path_along_best_axis_1e-16_ohm_m2": 28.6, "resistivity_times_mean_free_path_along_worst_axis_1e-16_ohm_m2": 153}, "ground_state": {"method": "r²SCAN+rVV10", "program": "dft", "energy_above_hull_meV_per_atom": 67, "magnetic_order": "none"}, "notes_on_the_results": {"notes": ["The plasma frequency is 3.17 eV along b, 2.73 at 2° from c and 1.12 at 2° from the normal to the bc plane, with a root mean square of 2.50. On their own k-mesh, these sums have 0.29 states per eV and atom at the Fermi level.", "The resistivity times λ is 28.6 × 10⁻¹⁶ Ω m² along b, 33.7 at 2° from the normal to the ab plane and 153 at 2° from a, with a harmonic mean of 42.1."]}, "run_times": {"this_property": ["r²SCAN+rVV10 single point with band energies, 3 runs (10 atoms, 160 k-points): from 9 s (bands at 85 k-points) to 24 s (bands at 320 k-points) on 16 vCPUs (AMD EPYC), summing to 46 s.", "BoltzTraP2, band interpolation and Boltzmann transport, 2 runs (10 atoms, 4 bands): 2 s (85 irreducible k-points) and 3 s (208 irreducible k-points) on 4 vCPUs (AMD EPYC).", "Together these used 13 vCPU-minutes."]}}